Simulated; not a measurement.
{"formula": "HfTiO4", "space_group": "I4_1/a", "property": "quasiparticle band gap", "method": {"name": "G₀W₀ from r²SCAN with the DFT code's correction for the incomplete basis, without phonons or spin–orbit coupling, but for the values that name the coupling", "program": "The DFT code, with the basis correction from", "known_error": "In our tests on 28 compounds of Ti, V or Cr, G₀W₀ from r²SCAN with the basis correction and the self-energy's diagonal alone missed 9 measured band gaps by 0.3 eV on average (by 6% in the median) and by 0.9 at worst, and was too wide in 7 and too narrow in 2. It lay from 0.27 eV below to 2.61 eV above the 19 measured optical gaps, which excitons can lower, and differed from them by 32% in the median. Spin–orbit coupling was included in 24 of those tests."}, "notes": ["For the gap with spin–orbit coupling, each band edge is moved as the coupling moves it in r²SCAN.", "Excitons absorb light below this gap: by some tens of meV in a covalent semiconductor, by up to several tenths of an eV in an oxide, and by 1 to 4 eV where molecular ions or separate groups, such as NO₂⁻ or VO₄³⁻, hold them.", "Coordinates of k are in the reciprocal axes of the conventional cell."], "values": {"band_gap_eV": 5.11, "gap_type": "indirect", "valence_top_at": "zone-boundary point k = (0, 0, 1)", "conduction_bottom_at": "zone-boundary point k = (0.5, 0.5, 0)", "least_direct_gap_eV": 5.25, "least_direct_gap_at": "zone-boundary point k = (0, 0, 1)", "numerical_error_eV": 0.25, "quasiparticle_weight_at_valence_top": 0.76, "quasiparticle_weight_at_conduction_bottom": 0.75, "gap_between_the_same_states_in_r²SCAN_eV": 3.71, "gap_between_the_same_states_with_bare_exchange_eV": 16.3, "band_gap_with_spin_orbit_eV": 5.11, "least_direct_gap_with_spin_orbit_eV": 5.25}, "measured": ["Measured on HfTiO4 (orthorhombic, Pbcn): optical gap 3.42 eV (nanostructure, nanocrystalline sputtered film, allowed indirect transition, optical transmission).", "Measured on HfTiO4 (orthorhombic, Pbcn): optical gap 3.42 eV (film, as deposited, indirect allowed transition, XPS Hf:Ti 0.48:0.52, optical absorption)."], "structure": {"origin_choice": 2, "cell": {"a": 4.944, "c": 10.421}, "sites": [["Hf", "4a", 0, 0.25, 0.125], ["Ti", "4b", 0, 0.25, 0.625], ["O", "16f", 0.1862, 0.0172, 0.2885]], "relaxed_in": "r²SCAN", "starting_structure": "a calculated one from the Alexandria database"}, "ground_state": {"method": "r²SCAN", "program": "dft", "energy_above_hull_meV_per_atom": 19, "band_gap_eV": 3.7, "band_gap_with_spin_orbit_eV": 3.7, "magnetic_order": "none"}, "notes_on_the_results": {"notes": ["On 64 k-points, with the screening and the empty bands cut off at 100 eV, G₀W₀'s gap is an unconverged 5.16 eV between the final edge states. Extrapolating the mesh, from 16 and 64 points, changes that by 0.00 eV. The DFT code's own correction for the incomplete basis, taken from two further runs on that finer mesh, one without it and one with it and with the program's own choice of bands and screening cutoff, changes it by −0.04 eV. The numerical error is about ±0.25 eV, mostly from the basis. The basis's share of that error isn't measured for this crystal, but is taken as 40% of the correction, and at least 0.25 eV.", "The compact d levels of Ti converge very slowly with the basis in GW, so where they form a band edge, the gap rests on the DFT code's correction for that basis, and may be off by a few tenths of an eV. Its accuracy isn't established for Ti, where the error may be larger.", "Spin–orbit coupling changes r²SCAN's gap by under 0.02 eV.", "As is usual, this G₀W₀ takes only the self-energy's diagonal, and linearises the quasiparticle equation. The weights Z are from the runs without the basis correction.", "The DFT code gives the quasiparticle levels and their correction for the basis, and our own scripts extrapolate them in k-points and interpolate them onto a denser mesh of k-points."]}, "run_times": {"this_property": ["G₀W₀@r²SCAN quasiparticle energies with their ground state (12 atoms, 16 k-points, 351 bands, 100 eV screening cutoff): 13 s on 4 vCPUs (AMD EPYC).", "G₀W₀@r²SCAN quasiparticle energies with their ground state (12 atoms, 4×4×4 k-mesh, 351 bands, 100 eV screening cutoff): 18 s on 16 vCPUs (AMD EPYC).", "r²SCAN single point with band energies, 2 runs (12 atoms, 75 k-points): 5 s (bands at 7 k-points) and 8 s (bands at 3 k-points) on 4 vCPUs (AMD EPYC).", "G₀W₀@r²SCAN quasiparticle energies without the basis correction, with their ground state (12 atoms, 4×4×4 k-mesh, 351 bands, 100 eV screening cutoff): 92 s on 4 vCPUs (Intel Xeon).", "G₀W₀@r²SCAN quasiparticle energies with the basis correction, with their ground state (12 atoms, 4×4×4 k-mesh, 286 bands, 100 eV screening cutoff): 2.3 min on 4 vCPUs (Intel Xeon).", "r²SCAN+SOC single point with band energies (12 atoms, 75 k-points, with a search for the band edges over many further k-points): 13 s on 16 vCPUs (AMD EPYC).", "Together these used 25 vCPU-minutes."]}}